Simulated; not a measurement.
{"formula": "BaZr4N6", "space_group": "Cmcm", "property": "refractive index and optical absorption", "method": {"name": "r²SCAN by independent particles, moved to HSE06's gap, without excitons, local fields, phonons or spin–orbit coupling", "program": "dft", "known_error": "In our tests on 54 crystals with direct gaps over 1.2 eV, it missed the refractive index measured below the gap by 3% on average, while Abbe numbers were about a quarter too high, and absorption near the edge was often only half the measured."}, "notes": ["The onsets share the error of HSE06's gap. In our tests on 150 semiconductors to which it gave 1 to 4 eV, HSE06 missed the measured gap by 0.3 eV on average, and was up to about 1 eV too narrow in ionic ones.", "Coordinates of k are in the reciprocal axes of the conventional cell."], "caution": "Some of these results are doubtful; see the notes after them.", "structure": {"cell": {"a": 3.27, "b": 10.889, "c": 17.207}, "sites": [["Ba", "4c", 0, 0.1518, 0.25], ["Zr", "8f", 0, 0.1011, 0.6363], ["Zr", "8f", 0, 0.3687, 0.5455], ["N", "4a", 0, 0, 0], ["N", "4c", 0, 0.8436, 0.25], ["N", "8f", 0, 0.2634, 0.0788], ["N", "8f", 0, 0.4761, 0.6439]], "relaxed_in": "r²SCAN", "starting_structure": "a calculated one from the Alexandria database"}, "values": {"refractive_index_at_long_wavelengths": 2.94, "electronic_permittivity": 8.63, "refractive_index_at_589_nm": 3.28, "refractive_index_at_589_nm_by_polarisation": {"along a": 3.41, "along b": 3.33, "along c": 3.1}, "birefringence_at_long_wavelengths": 0.186, "birefringence_at_589_nm": 0.307, "abbe_number": null, "onset_of_direct_absorption_at_1_per_μm_eV": 1.37, "onset_above_band_gap_eV": 0.1, "onset_of_direct_absorption_at_10_per_μm_eV": 2.36, "direct_absorption_at_589_nm_per_μm": 2.5, "efficiency_of_an_ideal_solar_cell_0.5_μm_thick_by_direct_absorption_percent": 28.0}, "ground_state": {"method": "r²SCAN", "program": "dft", "energy_above_hull_meV_per_atom": 13, "magnetic_order": "none"}, "notes_on_the_results": {"notes": ["Every transition is moved up by 0.48 eV, which makes the least direct gap 1.26 eV, as in HSE06. That is also its band gap.", "The transition across r²SCAN's least direct gap, at the zone-boundary point k = (0, 1, 0), is weak: its Kane energy 2|p|²/m is 0.13 eV, as a mean over polarisations (0.40 along a, 0.00 along b and 0.00 along c). The first transition at that point whose mean Kane energy is 1 eV or more lies 1.40 eV higher.", "Some polarisation reaches 1 per μm at 1.28 eV, and at 2.18 eV all of them do, a spread of 0.91 eV. By axis, it is first reached at 1.28 eV along a, 1.39 eV along b and 2.18 eV along c.", "Up to 8 eV, the mean ε₂, smoothed, has peaks of 4.1 at 2.6 eV and 9.6 at 4.7 eV.", "Light of 589 nm lies above the direct gap, so the index there is the real part of a complex one, which we haven't tested and which can change fast with the wavelength. The mean index rises by 0.1429 from 656 to 486 nm, for an Abbe number of 16.0, which doesn't count, since the crystal absorbs at or near those wavelengths.", "Sunlight (AM1.5G) offers 37.0 mA/cm² above the band gap of 1.26 eV, of which a film 500 nm thick on a mirror, with no reflection at its front, absorbs 31.6. With only the radiative loss of a perfect absorber with that gap, a film's efficiency would be 28.0%.", "The remaining notes are on the crystal's structure and ground state.", "At its size, the gap in r²SCAN is typically 20 to 40% too narrow, by our tests, and can be under half the real one."]}, "run_times": {"this_property": ["HSE06 single point with band energies (22 atoms, 54 k-points, bands at 5 k-points): 41 s on 16 vCPUs (AMD EPYC).", "r²SCAN single point with independent-particle optics, 2 runs (22 atoms, 108 k-points): 52 s (1 k-point for the optics, 79 empty bands) and 22 min (116 empty bands) on 4 vCPUs (AMD EPYC).", "Together these used 1.7 vCPU-hours."]}}